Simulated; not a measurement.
{"formula": "SrSnSe2", "space_group": "P4/mmm", "property": "refractive index and optical absorption", "method": {"name": "r²SCAN with spin–orbit coupling, by independent particles, with the shift that would give HSE06's gap without the coupling, and without excitons, local fields or phonons", "program": "dft"}, "notes": ["Optical spectrum by independent particles, in the DFT code with r²SCAN and spin–orbit coupling, on the structure that r²SCAN+rVV10 relaxed, without excitons, local fields or phonons. Each transition is smeared by 0.1 eV, which limits how well an onset is placed.", "The remaining notes are on the crystal's structure and ground state.", "With spin–orbit coupling a gap in r²SCAN+rVV10 is usually too narrow, so it needn't be nearer the real one than the gap without."], "caution": "Some of these results are doubtful; see the notes after them.", "values": {"refractive_index_at_589_nm": null, "onset_of_direct_absorption_at_1_per_μm_eV": null}, "structure": {"cell": {"a": 4.33, "c": 6.123}, "sites": [["Sr", "1a", 0, 0, 0], ["Sn", "1d", 0.5, 0.5, 0.5], ["Se", "1b", 0, 0, 0.5], ["Se", "1c", 0.5, 0.5, 0]], "relaxed_in": "r²SCAN+rVV10", "starting_structure": "a calculated one, made by putting other elements into a structure from the Materials Project or the Crystallography Open Database and relaxing it with the learned potential PET-OMat"}, "ground_state": {"method": "r²SCAN+rVV10", "program": "dft", "energy_above_hull_meV_per_atom": 29, "magnetic_order": "none"}, "notes_on_the_results": {"notes": ["Since the unshifted direct gap with the coupling is so narrow, none of the figures in these notes is given as a value.", "Every transition is moved up by 0.13 eV, which without the coupling would make the least direct gap 0.28 eV, as in HSE06. The coupling narrows r²SCAN's least direct gap by 0.11 eV, to 0.04 eV, which the shift makes 0.16 eV. It narrows r²SCAN's band gap by 0.11 eV, and the same change turns the 0.28 eV in HSE06 into 0.16 eV.", "Averaged over polarisations, absorption reaches 1 per μm (10⁴ cm⁻¹) at 0.16 eV, which is at the band gap of 0.16 eV, and 10 per μm at 1.23 eV. At 589 nm (2.10 eV) it is 47 per μm.", "All polarisations reach 1 per μm together, at 0.16 eV.", "Up to 7 eV, the mean ε₂, smoothed by 0.1 eV, has peaks of 19 at 2.3 eV and 5.9 at 5.4 eV.", "With the ions held, the mean permittivity is 34.26 in the static limit, for a long-wave index of 5.85 and a birefringence of 1.079. At 589 nm the mean refractive index is 4.14 (4.08 across c and 4.26 along c), with a birefringence of 0.178. That photon's energy lies above the direct gap, so the index there is the real part of a complex one, and can change fast with the wavelength. The mean index doesn't rise from 656 nm to 486, where it is 4.27 and 3.15, so it has no Abbe number.", "Sunlight (AM1.5G) offers 69.0 mA/cm² above the band gap of 0.16 eV, of which a film 500 nm thick on a mirror, with no reflection at its front, absorbs 67.4. With only the radiative loss of a perfect absorber with that gap, the film's efficiency would be 0.7%.", "Without the coupling, by the same functional and shift, absorption would reach 1 per μm at 0.49 eV, which is 0.21 eV above its band gap of 0.28 eV; the spread between polarisations would be 0.28 eV; at 589 nm the absorption would be 46 per μm and the index 4.16; the film's efficiency would be 3.8%.", "The shift exceeds the unshifted direct gap with the coupling, so the strength of the absorption near the edge is uncertain. With the coupling the unshifted direct gap is under 0.15 eV. In this sum one k-point at so narrow a gap stands for its whole cell of the mesh, or is missed, so the absorption near the edge and the permittivity can be out several times over.", "The remaining notes are on the crystal's structure and ground state.", "Another structure of this formula, one from Alexandria in space group Cm, lies 11 meV per atom below the crystal.", "In r²SCAN+rVV10, a gap as narrow as this crystal's is often half the real one, or less."], "on_the_method": {"known_error": "Our tests don't cover a spectrum that fails its checks."}}, "run_times": {"this_property": ["r²SCAN single point, 2 runs (4 atoms): 5 s (72 k-points) and 6 s (360 k-points) on 4 vCPUs (AMD EPYC).", "r²SCAN single point with band energies, 3 runs (4 atoms, 245 k-points): from 7 s (bands at 11 k-points) to 8 s (bands at 124 k-points) on 4 vCPUs (AMD EPYC), summing to 22 s.", "HSE06 single point with band energies, 3 runs (4 atoms, 245 k-points): from 13 s to 17 s (both of those: bands at 7 k-points) on 16 vCPUs (AMD EPYC), summing to 45 s.", "r²SCAN+SOC single point with band energies (4 atoms, 150 k-points, with a search for the band edges over many further k-points): 6 s on 16 vCPUs (AMD EPYC).", "r²SCAN+SOC ground state and band symmetries (4 atoms, 144 k-points): 11 s on 16 vCPUs (AMD EPYC).", "r²SCAN+SOC single point with independent-particle optics (4 atoms, 567 k-points, 36,288-point k-mesh for the optics, 110 bands): 7.3 min on 16 vCPUs (AMD EPYC).", "r²SCAN single point with independent-particle optics (4 atoms, 567 k-points, 36,288-point k-mesh for the optics, 55 bands): 55 s on 16 vCPUs (AMD EPYC).", "r²SCAN single point with independent-particle optics (4 atoms, 256 k-points, 55 bands, k·p interpolation between the k-points): 26 s on 4 vCPUs (AMD EPYC).", "Together these used 2.5 vCPU-hours."]}}